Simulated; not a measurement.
{"formula": "Hf4ZnC2Bi", "space_group": "P-6m2", "property": "electric field gradients and quadrupole couplings", "method": {"name": "r²SCAN", "program": "dft", "known_error": "In our tests on 74 crystals, 83 quadrupole couplings of various elements lay typically 10% from the measured ones, and within 25% four times in five, though small ones can be far off."}, "notes": ["The gradients are for atoms at rest. Vzz is the tensor's principal value of largest size. A coupling is the size of eQVzz/h, for the isotope's tabulated quadrupole moment Q (Stone, IAEA, INDC(NDS)-0833, 2021, and for Bi arXiv:2503.19488). A site's number counts its element's sites in the structure's order. The gradients are calculated with harder PAW data than usual, which can change the gradients at elements other than Bi by about a tenth.", "Spin–orbit coupling is left out, which can move the gradients at and beside Hf and Bi. In our tests it moved some heavy elements' by next to nothing, and Bi's in Bi₂Se₃ by over half."], "caution": "Some of these results are doubtful; see the notes after them.", "values": {"sites": {"Hf1": {"Vzz_1e21_V_per_m2": 11.4, "asymmetry": 0.0, "isotope": "177Hf", "quadrupole_coupling_size_MHz": 927, "highest_NQR_line_MHz": 199}, "Hf2": {"Vzz_1e21_V_per_m2": 8.1, "asymmetry": 0.0, "isotope": "177Hf", "quadrupole_coupling_size_MHz": 660, "highest_NQR_line_MHz": 141}, "Zn": {"Vzz_1e21_V_per_m2": -12.3, "asymmetry": 0.0, "isotope": "67Zn", "quadrupole_coupling_size_MHz": 36.3, "highest_NQR_line_MHz": 10.9}, "C": {"Vzz_1e21_V_per_m2": 0.16, "asymmetry": 0.0}, "Bi": {"Vzz_1e21_V_per_m2": -50.2, "asymmetry": 0.0, "Vzz_axis": "along c", "isotope": "209Bi", "quadrupole_coupling_size_MHz": 512, "highest_NQR_line_MHz": 85.3}}}, "structure": {"cell": {"a": 3.342, "c": 14.214}, "sites": [["Hf", "2g", 0, 0, 0.3283], ["Hf", "2h", "1/3", "2/3", 0.1571], ["Zn", "1a", 0, 0, 0], ["C", "2i", "2/3", "1/3", 0.2442], ["Bi", "1d", "1/3", "2/3", 0.5]], "relaxed_in": "r²SCAN", "starting_structure": "a calculated one from the Open Quantum Materials Database"}, "ground_state": {"method": "r²SCAN", "program": "dft", "energy_above_hull_meV_per_atom": 74, "magnetic_order": "none"}, "notes_on_the_results": {"notes": ["By Löwdin's projections, Bi's p orbital along the axis of Vzz holds 1.32 electrons, and the two across it 1.06 each on average. These counts move charge from anions to cations, so they compare only between sites with like neighbours, and to about 0.03 electron. In our tests such counts followed large changes of a gradient, but not always those of about 10%.", "At Hf1, Hf2, Zn and C, a coarser mesh of k-points may change the gradient by up to a quarter, or by 0.04 × 10²¹ V/m² where it is small."]}, "run_times": {"this_property": ["r²SCAN single point with electric field gradients (8 atoms, 3,456 k-points, 800 eV cutoff): 50 s on 16 vCPUs (AMD EPYC).", "r²SCAN single point with electric field gradients (8 atoms, 1,805 k-points, 800 eV cutoff): 1.9 min on 4 vCPUs (AMD EPYC).", "r²SCAN single point (8 atoms, 900 k-points): 40 s on 4 vCPUs (AMD EPYC).", "Together these used 23 vCPU-minutes."]}}